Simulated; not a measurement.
{"formula": "ErPtSb", "space_group": "F-43m", "property": "effective masses", "method": {"name": "r²SCAN without spin–orbit coupling or phonons, as the bare bands' conductivity masses, averaged over each edge's carriers at 300 K", "program": "Our DFT code and BoltzTraP2 26.3.1", "known_error": "We have no test with 4f electrons in the core, and in our tests on two lead chalcogenides, of whose gaps spin–orbit coupling takes much, masses without it were about four times the measured ones or more."}, "notes": ["The distance to the next band is the least at one k-point, among the states within 0.1 eV of the edge.", "A density-of-states mass gives the effective density of states at 300 K, and can lie under the conductivity mass where a band isn't parabolic.", "Real 4f levels, which are left out, can lie within the gap, and then take the place of a band edge.", "Spin–orbit coupling splits a degenerate valence top, and in our tests on nine cubic crystals made the holes' density-of-states mass 1.8 times lighter.", "The remaining notes are on the crystal's structure and ground state.", "Er is calculated as trivalent, with its 4f electrons held in the core, so their moment and levels are left out. Its PAW file is pslibrary's, regenerated with an added f projector that was set by agreement with VASP.", "The ground state's band edges weren't searched for again with spin–orbit coupling, so its gap with that may be too wide. The ground state's two gaps alone don't show whether spin–orbit coupling has inverted the bands.", "With spin–orbit coupling a gap in r²SCAN is usually too narrow, unless the bands are inverted, so it needn't be nearer the real one than the gap without.", "The ground state's values with spin–orbit coupling are our DFT code's without it, plus the changes that VASP finds in r²SCAN, since our DFT code can't add it with our PAW files that hold 4f electrons in the core."], "caution": "Some of these results are doubtful; see the notes after them.", "values": {"electron_mass_mₑ": 0.061, "electron_density_of_states_mass_mₑ": 0.05, "effective_density_of_conduction_states_at_300_K_per_cm3": 2.8e+17, "conduction_bottom_at": "Γ", "distance_to_the_next_conduction_band_eV": 1.24, "hole_mass_mₑ": 0.22, "hole_density_of_states_mass_mₑ": 0.76, "effective_density_of_valence_states_at_300_K_per_cm3": 1.7e+19, "valence_top_at": "Γ", "distance_to_the_next_valence_band_eV": 0.0}, "structure": {"cell": {"a": 6.53}, "sites": [["Er", "4a", 0, 0, 0], ["Pt", "4c", 0.25, 0.25, 0.25], ["Sb", "4b", 0.5, 0.5, 0.5]], "relaxed_in": "r²SCAN", "starting_structure": "a calculated one from the Materials Project"}, "ground_state": {"method": "r²SCAN", "program": "our DFT code", "energy_above_hull_meV_per_atom": 0, "magnetic_order_without_4f_moments": "none"}, "notes_on_the_results": {"notes": ["Spin–orbit coupling, which is left out, takes much of r²SCAN's gap, so the real masses may be far from these, and even several times lighter.", "Three bands meet at the valence top.", "Spin–orbit coupling, which is left out, may take much of so narrow a gap or invert it, which would make these masses false.", "The remaining notes are on the crystal's structure and ground state.", "Without spin–orbit coupling, a narrow gap in r²SCAN of a compound of Sb, Te, Hg or Tl can be too wide as well as too narrow."]}, "run_times": {"this_property": ["Our DFT code, r²SCAN single point with band energies, 6 runs (3 atoms, 7×7×7 k-mesh): from 5 s (bands at 35 k-points) to 10 s (bands at 320 k-points) on 4 vCPUs (AMD EPYC), summing to 46 s.", "BoltzTraP2, band interpolation and Boltzmann transport (3 atoms, 4 bands, 320 irreducible k-points): 18 s on 4 vCPUs (Intel Xeon).", "Together these used 4.3 vCPU-minutes."]}}